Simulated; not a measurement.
{"material": "In(101) on LaInO₃(100) (orthorhombic perovskite structure)", "family": "metal films on oxides and halides", "design": {"metal": "In(101)", "substrate": "LaInO3(100)"}, "interface": "In(101) on LaInO₃(100) (orthorhombic perovskite structure)", "metal_structure": "body-centred tetragonal", "model": "A clean film on a clean face, at 0 K. It is strained to a common cell with at least six of its atoms to a layer, and never to a smaller one or a multiple of that, even where the two lattices match, so it usually meets the face at many different sites. The work of adhesion is the work to part them, or twice the metal's surface energy if that is less. The contact angle follows from it by the Young–Dupré equation.", "method": "r²SCAN+rVV10 with PAW at 450 eV, in the DFT code. The learned potential PET-MAD searched for the face's reconstruction and the film's placing, and DFT relaxed the lowest that it found, with the ceramic's lower half held and the film's outer layers rigid. There is no dipole correction. Each material's crystal and surface energy, and an insulator's band edges, were calculated once beforehand, and aren't among this design's timed runs.", "check_against_measurements": {"summary": "The work of adhesion was compared with published wetting, mostly read at second hand (Harding 1970, Ogino 1973, Li 1992, Gladkikh 2015, and others). Nearly all is of liquid drops, whose works were divided by 0.78, the median ratio of the liquids' measured tensions to the calculated surface energies. On 46 pairs, changes were 0.73 J/m² off, against 0.84 for predicting none, but changes of substrate alone were no better than predicting none, and Fe, Co and Ni on silica came out about 1 J/m² too low. So the least change is supported only for a change of metal. A single contact angle, fitted to all pairs, does better, at 0.60. Pairs that reacted in the laboratory were left out, though some are allowed here, such as Ti on MgO. The angle was not scored, and the height and the barrier are unchecked. Three pairs that were found later, on Y₂O₃ and BaTiO₃, were missed by 0.4 to 0.6 J/m², and leave those figures nearly as they are. Only 16 of the listed crystals were compared, so the rest are unchecked, as are films of Sb, Bi and compounds.", "properties": {"work of adhesion": {"bar": "missed, with an error in a change of 0.73 J/m² where at most 0.45 was allowed, and 73% of signs right where 80% were needed", "least_change_taken_as_resolved": "0.8 J/m²"}}, "failed": {"a work of adhesion's change between two substrates": "an error in a change of 0.68 J/m², against a bar of 0.45 and 0.60 for predicting no change"}}, "work_of_adhesion_J_per_m2": 1.0, "work_to_part_J_per_m2": 1.0, "work_to_part_before_sides_relax_J_per_m2": 1.5, "work_to_part_by_PET_MAD_J_per_m2": 0.65, "contact_angle_degrees": 21, "metal_surface_energy_J_per_m2": 0.52, "ceramic_surface_energy_mean_of_both_faces_J_per_m2": 1.37, "first_layer_above_highest_ceramic_atom_angstrom": 2.12, "first_layer_to_nearest_ceramic_atom": {"In–O": {"least_angstrom": 2.19, "mean_angstrom": 2.81}, "In–La": {"least_angstrom": 3.61, "mean_angstrom": 3.73}, "In–In": {"least_angstrom": 3.04, "mean_angstrom": 3.59}}, "in_the_top_angstrom_of_a_cell_of_the_bare_face": "3 O, 1 La and 2 In", "area_angstrom2": 94.0, "film_principal_strains": [0.0184, -0.0284], "angle_as_laid_between_film_shortest_in_plane_bond_and_face_shortest_repeat_degrees": 90.0, "k_mesh": [5, 2, 1], "electron_barrier_with_HSE06_edges_eV": 1.21, "ceramic_HSE06_gap_on_its_mesh_eV": 4.39, "barrier_range_over_the_middle_atoms_eV": 0.32, "barrier_definition": "The bulk's HSE06 conduction edge, lined up on the electrostatic potential at the slab's middle atoms, less the slab's r²SCAN+rVV10 Fermi level. The range is the span of those atoms' line-ups. That span is between single sites of a thin, relaxed slab, and isn't the mean's error. In 173 test designs the innermost atoms alone moved the mean by at most about 0.25 eV.", "bulk_HSE06_and_r2SCAN_edges_seconds_on_16_CPUs": 162, "crystals": ["LaInO₃ is indexed in Pnma, with a = 5.934 Å, b = 8.219 Å, c = 5.718 Å, as DFT relaxed it. It started from the Crystallography Open Database's entry 2013696, which PET-MAD relaxed first."], "structure_relaxed_by_PET_MAD": {"cell_angstrom": [[0.0, 5.718, 0.0], [-16.438, 0.0, 0.0], [0.0, 0.0, 32.319]], "elements": ["O", "O", "O", "O", "La", "La", "O", "O", "In", "In", "In", "In", "O", "O", "La", "La", "O", "O", "O", "O", "O", "O", "O", "O", "La", "La", "O", "O", "In", "In", "In", "In", "O", "O", "La", "La", "O", "O", "O", "O", "O", "O", "O", "O", "La", "La", "O", "O", "In", "In", "In", "In", "O", "O", "La", "La", "O", "O", "O", "O", "O", "O", "O", "O", "La", "La", "O", "O", "In", "In", "In", "In", "O", "O", "La", "La", "O", "O", "O", "O", "In", "In", "In", "In", "In", "In", "In", "In", "In", "In", "In", "In", "In", "In", "In", "In", "In", "In", "In", "In", "In", "In", "In", "In", "In", "In", "In", "In", "In", "In", "In", "In", "In", "In", "In", "In", "In", "In", "In", "In"], "positions_angstrom": [[-4.254, 1.949, 5.5], [-12.473, 1.949, 5.5], [-8.079, 1.949, 5.5], [-16.298, 1.949, 5.5], [-2.056, 2.728, 6.146], [-10.276, 2.728, 6.146], [-6.166, 5.07, 6.036], [-14.385, 5.07, 6.036], [-16.324, 0.088, 6.436], [-8.105, 0.088, 6.436], [-4.227, 0.088, 6.436], [-12.446, 0.088, 6.436], [-2.057, 0.398, 6.503], [-10.276, 0.398, 6.503], [-6.167, 2.8, 6.546], [-14.386, 2.8, 6.546], [-3.632, 4.03, 7.494], [-11.851, 4.03, 7.494], [-0.48, 4.03, 7.493], [-8.699, 4.03, 7.493], [-4.57, 1.062, 8.282], [-12.79, 1.062, 8.282], [-7.757, 1.064, 8.28], [-15.976, 1.064, 8.28], [-2.056, 5.594, 8.975], [-10.276, 5.594, 8.975], [-6.165, 3.534, 9.017], [-14.384, 3.534, 9.017], [-16.404, 2.884, 9.302], [-8.184, 2.884, 9.302], [-4.146, 2.883, 9.303], [-12.365, 2.883, 9.303], [-2.055, 2.26, 9.425], [-10.274, 2.26, 9.425], [-6.165, 0.092, 9.75], [-14.384, 0.092, 9.75], [-3.622, 4.599, 10.513], [-11.841, 4.599, 10.513], [-0.487, 4.599, 10.513], [-8.706, 4.599, 10.513], [-4.579, 1.758, 11.136], [-12.786, 1.77, 11.179], [-7.756, 1.76, 11.137], [-15.982, 1.773, 11.179], [-2.016, 2.97, 11.917], [-10.311, 2.967, 11.918], [-6.167, 5.129, 12.196], [-14.384, 5.091, 12.148], [-0.002, 0.004, 12.346], [-8.26, 0.017, 12.298], [-4.075, 0.019, 12.297], [-12.33, 0.001, 12.346], [-2.04, 0.674, 12.587], [-10.293, 0.67, 12.586], [-6.168, 2.753, 12.616], [-14.383, 2.744, 12.732], [-3.586, 3.982, 13.454], [-11.811, 3.948, 13.528], [-0.52, 3.954, 13.527], [-8.746, 3.977, 13.464], [-4.582, 1.195, 14.079], [-12.818, 1.161, 14.163], [-7.756, 1.193, 14.077], [-15.947, 1.164, 14.161], [-2.07, 5.66, 14.939], [-10.264, 5.655, 14.936], [-6.162, 3.402, 14.978], [-14.385, 3.511, 15.036], [-0.049, 2.895, 15.44], [-8.246, 2.912, 15.294], [-4.081, 2.921, 15.279], [-12.288, 2.891, 15.446], [-2.148, 2.214, 15.77], [-10.188, 2.206, 15.797], [-6.171, 5.7, 15.397], [-14.386, 5.735, 15.594], [-3.97, 4.862, 16.189], [-12.013, 4.879, 16.274], [-0.322, 4.886, 16.274], [-8.37, 4.864, 16.183], [-2.596, 7.758, 18.217], [-0.898, 10.602, 18.398], [-6.316, 7.782, 18.271], [-4.078, 10.568, 18.369], [-9.793, 7.76, 18.206], [-8.244, 10.567, 18.363], [-12.904, 7.705, 18.297], [-11.426, 10.599, 18.394], [0.527, 7.71, 18.296], [-14.382, 10.502, 19.016], [-1.399, 5.012, 21.465], [0.242, 7.916, 21.299], [-4.672, 5.0, 21.351], [-3.025, 7.848, 21.427], [-7.857, 5.041, 21.382], [-6.252, 7.869, 21.264], [-11.131, 5.071, 21.475], [-9.498, 7.907, 21.428], [-14.492, 5.164, 21.784], [-12.781, 7.95, 21.307], [-1.329, 7.083, 24.12], [0.315, 9.942, 24.12], [-4.617, 7.083, 24.12], [-2.973, 9.942, 24.12], [-7.904, 7.083, 24.12], [-6.261, 9.942, 24.12], [-11.192, 7.083, 24.12], [-9.548, 9.942, 24.12], [-14.48, 7.083, 24.12], [-12.836, 9.942, 24.12], [-2.973, 5.945, 26.819], [-1.329, 8.804, 26.819], [-6.261, 5.945, 26.819], [-4.617, 8.804, 26.819], [-9.548, 5.945, 26.819], [-7.904, 8.804, 26.819], [-12.836, 5.945, 26.819], [-11.192, 8.804, 26.819], [0.315, 5.945, 26.819], [-14.48, 8.804, 26.819]]}, "structure_relaxed_by_DFT": {"cell_angstrom": [[0.0, 5.718, 0.0], [-16.438, 0.0, 0.0], [0.0, 0.0, 32.319]], "elements": ["O", "O", "O", "O", "La", "La", "O", "O", "In", "In", "In", "In", "O", "O", "La", "La", "O", "O", "O", "O", "O", "O", "O", "O", "La", "La", "O", "O", "In", "In", "In", "In", "O", "O", "La", "La", "O", "O", "O", "O", "O", "O", "O", "O", "La", "La", "O", "O", "In", "In", "In", "In", "O", "O", "La", "La", "O", "O", "O", "O", "O", "O", "O", "O", "La", "La", "O", "O", "In", "In", "In", "In", "O", "O", "La", "La", "O", "O", "O", "O", "In", "In", "In", "In", "In", "In", "In", "In", "In", "In", "In", "In", "In", "In", "In", "In", "In", "In", "In", "In", "In", "In", "In", "In", "In", "In", "In", "In", "In", "In", "In", "In", "In", "In", "In", "In", "In", "In", "In", "In"], "positions_angstrom": [[-4.254, 1.949, 5.5], [-12.473, 1.949, 5.5], [-8.079, 1.949, 5.5], [-16.298, 1.949, 5.5], [-2.056, 2.728, 6.146], [-10.276, 2.728, 6.146], [-6.166, 5.07, 6.036], [-14.385, 5.07, 6.036], [-16.324, 0.088, 6.436], [-8.105, 0.088, 6.436], [-4.227, 0.088, 6.436], [-12.446, 0.088, 6.436], [-2.057, 0.398, 6.503], [-10.276, 0.398, 6.503], [-6.167, 2.8, 6.546], [-14.386, 2.8, 6.546], [-3.632, 4.03, 7.494], [-11.851, 4.03, 7.494], [-0.48, 4.03, 7.493], [-8.699, 4.03, 7.493], [-4.57, 1.062, 8.282], [-12.79, 1.062, 8.282], [-7.757, 1.064, 8.28], [-15.976, 1.064, 8.28], [-2.056, 5.594, 8.975], [-10.276, 5.594, 8.975], [-6.165, 3.534, 9.017], [-14.384, 3.534, 9.017], [-16.404, 2.884, 9.302], [-8.184, 2.884, 9.302], [-4.146, 2.883, 9.303], [-12.365, 2.883, 9.303], [-2.055, 2.26, 9.425], [-10.274, 2.26, 9.425], [-6.165, 0.092, 9.75], [-14.384, 0.092, 9.75], [-3.622, 4.599, 10.513], [-11.841, 4.599, 10.513], [-0.487, 4.599, 10.513], [-8.706, 4.599, 10.513], [-4.584, 1.756, 11.119], [-12.79, 1.767, 11.155], [-7.751, 1.755, 11.119], [-15.982, 1.766, 11.155], [-2.017, 2.974, 11.923], [-10.315, 2.974, 11.924], [-6.167, 5.134, 12.172], [-14.386, 5.094, 12.127], [-0.006, 0.005, 12.339], [-8.26, 0.025, 12.294], [-4.075, 0.026, 12.294], [-12.329, 0.006, 12.339], [-2.044, 0.685, 12.568], [-10.291, 0.684, 12.568], [-6.17, 2.769, 12.598], [-14.388, 2.752, 12.706], [-3.591, 3.993, 13.445], [-11.809, 3.966, 13.513], [-0.526, 3.965, 13.514], [-8.742, 3.991, 13.446], [-4.589, 1.21, 14.054], [-12.822, 1.179, 14.12], [-7.751, 1.211, 14.053], [-15.957, 1.178, 14.12], [-2.064, 5.663, 14.919], [-10.274, 5.664, 14.919], [-6.169, 3.408, 14.972], [-14.389, 3.514, 15.011], [-0.046, 2.895, 15.436], [-8.255, 2.936, 15.266], [-4.084, 2.938, 15.259], [-12.295, 2.898, 15.432], [-2.154, 2.228, 15.76], [-10.192, 2.232, 15.759], [-6.17, 5.726, 15.362], [-14.39, 5.745, 15.542], [-3.964, 4.882, 16.168], [-12.031, 4.901, 16.246], [-0.314, 4.898, 16.248], [-8.377, 4.886, 16.165], [-2.556, 7.795, 18.166], [-0.914, 10.64, 18.367], [-6.229, 7.852, 18.291], [-4.125, 10.646, 18.354], [-9.799, 7.807, 18.164], [-8.231, 10.66, 18.351], [-12.913, 7.762, 18.297], [-11.43, 10.651, 18.362], [0.547, 7.756, 18.294], [-14.387, 10.542, 19.036], [-1.404, 5.082, 21.47], [0.239, 7.951, 21.294], [-4.658, 5.099, 21.368], [-3.009, 7.946, 21.399], [-7.831, 5.095, 21.386], [-6.241, 7.954, 21.284], [-11.087, 5.079, 21.472], [-9.481, 7.941, 21.397], [-14.487, 5.146, 21.803], [-12.735, 7.953, 21.308], [-1.325, 7.037, 24.186], [0.319, 9.896, 24.186], [-4.612, 7.037, 24.186], [-2.968, 9.896, 24.186], [-7.9, 7.037, 24.186], [-6.256, 9.896, 24.186], [-11.188, 7.037, 24.186], [-9.544, 9.896, 24.186], [-14.475, 7.037, 24.186], [-12.831, 9.896, 24.186], [-2.969, 5.899, 26.885], [-1.325, 8.758, 26.885], [-6.256, 5.899, 26.885], [-4.612, 8.758, 26.885], [-9.544, 5.899, 26.885], [-7.9, 8.758, 26.885], [-12.832, 5.899, 26.885], [-11.188, 8.758, 26.885], [0.319, 5.899, 26.885], [-14.475, 8.758, 26.885]]}, "notes_on_the_results": {"warnings": ["Relaxed from where they part, the two sides would give 1.05 J/m². The work to part is less, since a side lies lower when it's relaxed as it was first made."]}, "run_times": ["search of a film's placings with PET-MAD (120 atoms): 110 s on 16 vCPUs (AMD EPYC).", "r²SCAN+rVV10 relaxation of a slab, 5 runs (40 to 120 atoms): 25 to 419 s each on 16 vCPUs (AMD EPYC).", "r²SCAN+rVV10 levels of a slab (120 atoms): 99 s on 16 vCPUs (AMD EPYC)."]}